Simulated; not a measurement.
{"formula": "KCu2Mg2V3O12", "space_group": "C2/c", "property": "orbital make-up of the electronic states", "method": {"name": "r²SCAN+U (U = 3 eV on Cu and 1 eV on V), with Löwdin's projections of the states", "program": "our DFT code", "known_error": "In our tests on eleven compounds of Cr to Ni, VASP's U, which acts on other orbitals than our DFT code's, gave the d states 1 to 9 points more of the valence edge, in one made the lowest empty state another band's, and moved the d states' centre up by up to 0.4 eV and the anion's p down by up to 0.6 in the five where those were compared, while another choice of orbitals often changes a share by 10 to 60% of itself."}, "notes": ["Our DFT code projects the states on free atoms' orbitals, made orthogonal by Löwdin's method, and our own script averages over energy, so counts and shares are approximate.", "A shell's centre is the mean energy of the middle 80% of its filled states, over all its element's atoms, and its marks are the means around their 10% and 90% points. Its count includes its share of the bonds, so a formally empty shell has one too.", "What a shell has below the lowest energy that is counted, as in the 2s bands of N, O and F, is left out, so its count can be short.", "Energies are from the valence-band top, and states are counted down to −12 eV, or −17 for K 3p. A shell may have gaps between its marks, so its centre is a mean and needn't be a level. Weight in a distant band can pull a mark far out, and the centre too.", "The U lowers the filled states of the shell that it acts on and raises the empty ones, so these figures depend on its size.", "The shares of the highest filled and the lowest empty state are means over any states that are degenerate with them. Those within 0.3 eV can differ, since a flatter band nearby can outweigh that state.", "The rest of the states lies in shells that aren't named, such as most elements' outer s, or in no orbital, as between the atoms. Most metals' empty p shells aren't projected on, so their neighbours' counts and shares take in part of that weight.", "The remaining notes are on the crystal's structure and ground state.", "In our tests on ten oxides and oxychlorides of divalent Cu, the gap in r²SCAN with a U missed measured ones by 0.4 eV on average, and was from 1.0 too narrow to 0.4 too wide.", "r²SCAN+U can choose the wrong magnetic order, or give one to a crystal that really has none."], "caution": "The crystal's structure or ground state is in some doubt; see the notes after the results.", "structure": {"cell": {"a": 12.093, "b": 12.616, "c": 6.967, "beta": 112.5}, "sites": [["K", "4e", 0, 0.0073, 0.25], ["Cu", "4e", 0, 0.4953, 0.25], ["Cu", "4e", 0, 0.7326, 0.25], ["Mg", "8f", 0.2134, 0.16, 0.6225], ["V", "4e", 0, 0.2846, 0.25], ["V", "8f", 0.2343, 0.1202, 0.1187], ["O", "8f", 0.0381, 0.2086, 0.4672], ["O", "8f", 0.1088, 0.3792, 0.2671], ["O", "8f", 0.1121, 0.3894, 0.8272], ["O", "8f", 0.1544, 0.1747, 0.8751], ["O", "8f", 0.1798, 0.002, 0.612], ["O", "8f", 0.2173, 0.1867, 0.3192]], "relaxed_in": "r²SCAN+U (U = 3 eV on Cu and 1 eV on V)", "starting_structure": "a measured one from the Crystallography Open Database"}, "values": {"filled_shells": {"K 3p": {"electrons_per_atom": 5.9, "centre_eV": -11.32, "lower_mark_eV": -11.5, "upper_mark_eV": -11.2}, "Cu 3d": {"electrons_per_atom": 9.2, "centre_eV": -3.29, "lower_mark_eV": -5.4, "upper_mark_eV": -1.3}, "V 3d": {"electrons_per_atom": 2.9, "centre_eV": -3.36, "lower_mark_eV": -4.7, "upper_mark_eV": -1.9}, "O 2p": {"electrons_per_atom": 5.0, "centre_eV": -2.46, "lower_mark_eV": -4.5, "upper_mark_eV": -0.7}}, "shares_within_0.3_eV_of_the_valence_band_top_percent": {"O 2p": 71, "Cu 3d": 23, "V 3d": 3, "the rest": 3}, "shares_within_0.3_eV_of_the_conduction_band_bottom_percent": {"Cu 3d": 64, "O 2p": 20, "V 3d": 12, "the rest": 4}, "shares_of_the_highest_filled_state_percent": {"O 2p": 74, "Cu 3d": 20, "V 3d": 2, "the rest": 4}, "shares_of_the_lowest_empty_state_percent": {"Cu 3d": 64, "O 2p": 19, "V 3d": 12, "the rest": 4}}, "ground_state": {"method": "r²SCAN+U", "program": "our DFT code", "energy_above_hull_meV_per_atom": 13, "magnetic_order": "antiferromagnetic"}, "notes_on_the_results": {"notes": ["The highest energy at which K 3p holds most of the states is −11.10 eV, and the next band begins 5.20 eV above that.", "The remaining notes are on the crystal's structure and ground state.", "The electrons with a U may settle in several states, and this is the lowest that a search found in this cell."]}, "run_times": {"this_property": ["Our DFT code, r²SCAN+U single point with density of states (40 atoms, 36 k-points, 441-point k-mesh for the density of states, spin-polarised): 8.7 min on 16 vCPUs (AMD EPYC)."]}}